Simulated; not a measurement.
{"formula": "Co(C2H8N2)(C2O4)", "space_group": "P-1", "property": "magnetic ordering temperature, exchange couplings and magnons", "method": {"name": "r²SCAN+rVV10 fit to collinear orders' energies, with a classical Monte Carlo", "program": "The DFT code and UppASD 6.0.2", "known_error": "On insulators in our tests, it came within a quarter of the measured ordering temperature for 8 of 17, and was mostly too high."}, "notes": ["These values belong to the calculated collinear order, which may well not be the real one, and another order would have others.", "The couplings are from the energies of collinear orders, with the relaxed crystal held. 17 runs were made, in cells of up to 76 atoms. The k-meshes have 16 to 36 points.", "The Curie–Weiss temperature is much rougher than an ordering temperature, and can have the wrong sign where couplings compete.", "A coupling's neighbours are the number of such pairs that an atom of its first site has, on average.", "With the same couplings, quantum spins S would have mean-field and Curie–Weiss temperatures (S + 1)/S times as large as these classical ones.", "The remaining notes are on the crystal's structure and ground state.", "Without a U, the gap in r²SCAN+rVV10 of a compound with moments on an open d shell can be several times too narrow.", "r²SCAN+rVV10 can choose the wrong magnetic order, or give one to a crystal that really has none."], "caution": "Some of these results are doubtful; see the notes after them.", "values": {"neel_temperature_K": 11, "mean_field_temperature_K": 46, "curie_weiss_temperature_K": -47, "model_keeps_the_order": null, "magnon_bandwidth_meV": null, "mean_spins_with_what_they_induce_μB": {"Co": 3.0}, "chief_couplings": [{"pair": "Co–Co", "distance_Å": 5.41, "neighbours": 2, "spins": "opposed", "J_meV": -0.1}, {"pair": "Co–Co", "distance_Å": 5.47, "neighbours": 2, "spins": "opposed", "J_meV": -5.54}, {"pair": "Co–Co", "distance_Å": 5.74, "neighbours": 2, "spins": "parallel", "J_meV": -0.11}, {"pair": "Co–Co", "distance_Å": 6.8, "neighbours": 2, "spins": "opposed", "J_meV": -0.02}, {"pair": "Co–Co", "distance_Å": 7.59, "neighbours": 2, "spins": "opposed", "J_meV": -0.36}]}, "structure": {"cell": {"a": 5.409, "b": 5.468, "c": 5.745, "alpha": 105.33, "beta": 94.31, "gamma": 101.52}, "sites": [["N", "2i", 0.3023, 0.1369, 0.2997], ["H", "2i", 0.2245, 0.8592, 0.4902], ["H", "2i", 0.2514, 0.2725, 0.4353], ["H", "2i", 0.4218, 0.7884, 0.2599], ["H", "2i", 0.4575, 0.2323, 0.2418], ["Co", "1a", 0, 0, 0], ["C", "2i", 0.0974, 0.493, 0.9083], ["C", "2i", 0.3817, 0.9427, 0.4061], ["O", "2i", 0.1632, 0.6895, 0.8332], ["O", "2i", 0.1752, 0.2869, 0.847]], "relaxed_in": "r²SCAN+rVV10", "starting_structure": "a measured one from the Crystallography Open Database"}, "ground_state": {"method": "r²SCAN+rVV10", "program": "dft", "energy_above_hull_meV_per_atom": 104, "magnetic_order": "antiferromagnetic"}, "notes_on_the_results": {"notes": ["They are fitted to E = −Σ J e·e over pairs of unit vectors, so a positive J favours parallel spins. There are 7 couplings, out to 7.7 Å, which take in those of longer bonds. Of the couplings, 2 are too small to tell from none, and taken as none. The fit misses the energies by 0.02 meV per spin, where those energies span 12 meV per spin.", "All of one atom's couplings add up to: Co +11.8 meV. In such a sum each counts as positive where it favours this order. In the model, parallel spins lie 12 meV per spin above this order, with the structure held.", "Cooled in UppASD, the model ends in a spiral or canted state, 0.01 meV per spin below this order. That gain is 0.1% of the cooled state's energy. In that state the Co–Co pairs at 5.41 Å that are opposed in this order have a mean cosine of −0.50, and the Co–Co pairs at 5.74 Å that are parallel in this order have a mean cosine of +0.18. The gain is under twice what the fit misses its own energies by, so it doesn't show which state is really lower.", "In a classical Monte Carlo (UppASD) the cooled state orders at 11 K, against 46 K in mean field. That state isn't the collinear order that was calculated, but is nearly level with it and has no net moment either, so its temperatures are taken for the crystal's. In one direction its order has next to no stiffness, since its layers or chains are hardly coupled or since couplings cancel, and a lone layer or chain of such spins never quite orders. So the Monte Carlo's figure is only an estimate: the temperature at which the order spreads across the finite sample that was simulated, or across one of its layers. Whether and where the real crystal orders would depend on its anisotropy and on quantum fluctuations, which are left out.", "The remaining notes are on the crystal's structure and ground state.", "The crystal's relaxation began in space group C2/m with 19 atoms in the primitive cell, and didn't keep that symmetry."]}, "run_times": {"this_property": ["r²SCAN+rVV10 single point, 17 runs (spin-polarised): from 15 s to 29 s (both of those: 76 atoms, 16 k-points) on 16 vCPUs, summing to 6.4 min.", "UppASD, classical Heisenberg Monte Carlo temperature scan with the model's ground state and spin waves (2 spins and 10 couplings per cell, supercells of some thousands of spins): 63 s on 16 vCPUs (Intel Xeon).", "Together these used 2.0 vCPU-hours."]}}